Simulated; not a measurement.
{"formula": "SiC", "space_group": "F-43m", "property": "effective masses", "method": {"name": "r²SCAN without spin–orbit coupling or phonons, as the bare bands' conductivity masses, averaged over each edge's carriers at 300 K", "program": "The DFT code and BoltzTraP2 26.3.1", "known_error": "In our tests against HSE06 with spin–orbit coupling, r²SCAN's mean masses were 8% off for the electrons of 12 semiconductors and 13% off for the holes of nine, which were mostly too light."}, "notes": ["The distance to the next band is the least at one k-point, among the states within 0.1 eV of the edge.", "The remaining notes are on the crystal's structure and ground state.", "The gap in r²SCAN is typically 20 to 30% too narrow, by our tests."], "caution": "The crystal's structure or ground state is in some doubt; see the notes after the results.", "values": {"electron_mass_mₑ": 0.3, "electron_density_of_states_mass_mₑ": 0.67, "effective_density_of_conduction_states_at_300_K_per_cm3": 1.4e+19, "conduction_bottom_at": "X", "distance_to_the_next_conduction_band_eV": 3.08, "hole_mass_mₑ": 0.65, "hole_density_of_states_mass_mₑ": 3.3, "effective_density_of_valence_states_at_300_K_per_cm3": 1.5e+20, "valence_top_at": "Γ", "distance_to_the_next_valence_band_eV": 0.0}, "measured": ["The measured electron mass is 0.677 mₑ, the longitudinal mass, at 45 K, by cyclotron resonance (quoted by the Ioffe Institute's archive of semiconductors).", "The measured electron mass is 0.247 mₑ, the transverse mass, at 45 K, by cyclotron resonance (quoted by the Ioffe Institute's archive of semiconductors).", "The measured hole mass is 0.45 mₑ, a light-hole mass, by cyclotron resonance (quoted by Leveillee et al., arXiv:2301.02323, 2023).", "Measured: electron mass 0.31 m_e (zincblende).", "Measured: electron mass 0.32 m_e (3C, conductivity).", "Measured: hole mass 0.45 m_e (3C)."], "structure": {"cell": {"a": 4.356}, "sites": [["Si", "4a", 0, 0, 0], ["C", "4c", 0.25, 0.25, 0.25]], "relaxed_in": "r²SCAN", "starting_structure": "a measured one from the Crystallography Open Database"}, "ground_state": {"method": "r²SCAN", "program": "dft", "energy_above_hull_meV_per_atom": 0, "magnetic_order": "none"}, "notes_on_the_results": {"notes": ["Three bands meet at the valence top.", "The remaining notes are on the crystal's structure and ground state.", "One structure of this formula that might lie lower, SiC (space group R3m, with 98 atoms in its primitive cell), went uncalculated, so the energy above the hull may be too low."]}, "run_times": {"this_property": ["r²SCAN single point with band energies, 7 runs (2 atoms, 432 k-points): from 1 s (bands at 1 k-point) to 3 s (bands at 320 k-points) on 4 vCPUs, summing to 16 s.", "BoltzTraP2, band interpolation and Boltzmann transport (2 atoms, 4 bands, 669 irreducible k-points): 1.7 min on 4 vCPUs (AMD EPYC).", "Together these used 7.9 vCPU-minutes."]}}